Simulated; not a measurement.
{"material": "amorphous Si₀.₆B₀.₄O₀.₇₂N₀.₇₂ on GaN", "family": "amorphous insulators on GaN and silicon carbide", "design": {"channel": "GaN", "host": "Si", "guest": "B", "share": 0.4, "nitrogen": 0.5}, "what": "one periodic stack of amorphous Si₀.₆B₀.₄O₀.₇₂N₀.₇₂ and GaN(0001), with two interfaces", "formula": "Ga120B23H18N165O44Si34", "method": "Quenched from the melt with the learned potential PET-MAD, and partly relaxed in r²SCAN with the channel's inner planes held. The barriers use this stack's line-up, HSE06 edges for the channel, and dielectric-dependent PBE0 edges for the vibrating glass. The channel is two mirrored halves, whose backs are capped with hydrogen and face each other across a gap.", "check_against_measurements": {"summary": "Barriers for holes were compared with 18 photoemission values from three groups, mostly of simple oxides on GaN. A change of insulator within one group's values was 0.63 eV off, against 1.03 eV for predicting no change, but among the metal oxides alone it was hardly better than predicting no change. Barriers for electrons failed the same check (1.6 eV off, no better than no change), and oxynitrides, the interface's own dipole and the other properties are unchecked.", "properties": {"barrier for holes": {"bar": "missed, with an error in a change of 0.63 eV, where 0.5 was allowed and predicting no change gives 1.03", "least_change_taken_as_resolved": "0.65 eV"}}, "failed": {"barrier for electrons": "an error in a change of 1.63 eV, against a bar of 0.50 and 1.60 for predicting no change"}}, "known_limit": "Against 12 measured cases on GaN and SiC, ten of this method's conduction edges were within about 0.8 eV, as often high as low. MgO's was about 3 eV too low, and that of an oxide of Al and Ti 1.5 eV too high. So a change in the barrier for electrons between insulators was no better than predicting none.", "caveats": ["By our own rule, a cell is partly crystallised if its cations' strongest Bragg peak is over half a perfect crystal's. Glassy ones have 0.15 to 0.4 of it, and some lie between.", "The hybrid's gaps of these glasses can miss those of real films by about 2 eV either way. Silica's is 9.9 eV against a measured 8.9 (Afanas'ev and Stesmans, 2000), and MgO's barriers on GaN are 2.3 eV for holes and 0.1 for electrons, against a measured 1.2 and 2.8 (Supardan and colleagues, 2019)."], "against_photoemission": "This very pair wasn't compared. In the check's SiO₂ on GaN, the barrier for holes is within 0.1 eV of the median of 2 series of measurements (whose values span 1.2 eV). In the check's Si₃N₄ on GaN, the barrier for holes is 0.53 eV above one group's measured value. Nitrogen moves the valence edge, and this design may miss by another amount.", "quench_ps": 14.1, "partly_crystallised": false, "strongest_bragg_peak_of_the_cations": 0.189, "barriers_ev": {"electrons": null, "holes": null}, "r2scan_gap_at_one_k_point_ev": 0.116, "largest_force_left_ev_angstrom": 0.076, "structure_from_learned_potential": {"lattice_angstrom": [[9.567, 5.524, 0.0], [-9.567, 5.524, 0.0], [0.0, 0.0, 46.244]], "sites_fractional": [["Ga", 0.9959, 0.4901, 0.6067], ["Ga", 0.1638, 0.8302, 0.6076], ["Ga", 0.0022, 0.9969, 0.6056], ["Ga", 0.1522, 0.3165, 0.6076], ["Ga", 0.332, 0.6651, 0.6062], ["Ga", 0.3409, 0.1632, 0.6064], ["Ga", 0.495, 0.4976, 0.6035], ["Ga", 0.6652, 0.8364, 0.6022], ["Ga", 0.4909, 0.9882, 0.6053], ["Ga", 0.673, 0.3385, 0.6046], ["Ga", 0.8355, 0.6695, 0.6101], ["Ga", 0.8418, 0.1642, 0.6038], ["N", 0.1619, 0.6605, 0.5943], ["N", 0.3297, 0.9952, 0.5914], ["N", 0.1729, 0.1624, 0.5937], ["N", 0.3228, 0.4901, 0.5944], ["N", 0.4934, 0.8288, 0.5896], ["N", 0.5042, 0.3347, 0.5913], ["N", 0.6661, 0.665, 0.5942], ["N", 0.8394, 0.9995, 0.5912], ["N", 0.6671, 0.1632, 0.5963], ["N", 0.8366, 0.5046, 0.5933], ["N", 0.9969, 0.8294, 0.5929], ["N", 0.0001, 0.3309, 0.5901], ["Ga", 0.166, 0.6662, 0.5512], ["Ga", 0.332, 0.9991, 0.5499], ["Ga", 0.168, 0.1665, 0.5507], ["Ga", 0.3309, 0.4987, 0.5507], ["Ga", 0.4982, 0.8328, 0.5488], ["Ga", 0.4999, 0.3329, 0.5495], ["Ga", 0.6679, 0.6662, 0.5505], ["Ga", 0.835, 0.0003, 0.5492], ["Ga", 0.6662, 0.1659, 0.5506], ["Ga", 0.8348, 0.502, 0.5507], ["Ga", 0.9997, 0.8324, 0.5507], ["Ga", 0.001, 0.3341, 0.5491], ["N", 0.0, 0.5, 0.5367], ["N", 0.1667, 0.8333, 0.5367], ["N", 0.0, 0.0, 0.5367], ["N", 0.1667, 0.3333, 0.5367], ["N", 0.3333, 0.6667, 0.5367], ["N", 0.3333, 0.1667, 0.5367], ["N", 0.5, 0.5, 0.5367], ["N", 0.6667, 0.8333, 0.5367], ["N", 0.5, 0.0, 0.5367], ["N", 0.6667, 0.3333, 0.5367], ["N", 0.8333, 0.6667, 0.5367], ["N", 0.8333, 0.1667, 0.5367], ["Ga", 0.0, 0.5, 0.4944], ["Ga", 0.1667, 0.8333, 0.4944], ["Ga", 0.0, 0.0, 0.4944], ["Ga", 0.1667, 0.3333, 0.4944], ["Ga", 0.3333, 0.6667, 0.4944], ["Ga", 0.3333, 0.1667, 0.4944], ["Ga", 0.5, 0.5, 0.4944], ["Ga", 0.6667, 0.8333, 0.4944], ["Ga", 0.5, 0.0, 0.4944], ["Ga", 0.6667, 0.3333, 0.4944], ["Ga", 0.8333, 0.6667, 0.4944], ["Ga", 0.8333, 0.1667, 0.4944], ["N", 0.1667, 0.6667, 0.4806], ["N", 0.3333, 1.0, 0.4806], ["N", 0.1667, 0.1667, 0.4806], ["N", 0.3333, 0.5, 0.4806], ["N", 0.5, 0.8333, 0.4806], ["N", 0.5, 0.3333, 0.4806], ["N", 0.6667, 0.6667, 0.4806], ["N", 0.8333, 1.0, 0.4806], ["N", 0.6667, 0.1667, 0.4806], ["N", 0.8333, 0.5, 0.4806], ["N", 0.0, 0.8333, 0.4806], ["N", 1.0, 0.3333, 0.4806], ["Ga", 0.1667, 0.6667, 0.4382], ["Ga", 0.3333, 1.0, 0.4382], ["Ga", 0.1667, 0.1667, 0.4382], ["Ga", 0.3333, 0.5, 0.4382], ["Ga", 0.5, 0.8333, 0.4382], ["Ga", 0.5, 0.3333, 0.4382], ["Ga", 0.6667, 0.6667, 0.4382], ["Ga", 0.8333, 1.0, 0.4382], ["Ga", 0.6667, 0.1667, 0.4382], ["Ga", 0.8333, 0.5, 0.4382], ["Ga", 0.0, 0.8333, 0.4382], ["Ga", 1.0, 0.3333, 0.4382], ["N", 0.0, 0.5, 0.4244], ["N", 0.1667, 0.8333, 0.4244], ["N", 0.0, 0.0, 0.4244], ["N", 0.1667, 0.3333, 0.4244], ["N", 0.3333, 0.6667, 0.4244], ["N", 0.3333, 0.1667, 0.4244], ["N", 0.5, 0.5, 0.4244], ["N", 0.6667, 0.8333, 0.4244], ["N", 0.5, 0.0, 0.4244], ["N", 0.6667, 0.3333, 0.4244], ["N", 0.8333, 0.6667, 0.4244], ["N", 0.8333, 0.1667, 0.4244], ["Ga", 0.0, 0.5, 0.3821], ["Ga", 0.1667, 0.8333, 0.3821], ["Ga", 0.0, 0.0, 0.3821], ["Ga", 0.1667, 0.3333, 0.3821], ["Ga", 0.3333, 0.6667, 0.3821], ["Ga", 0.3333, 0.1667, 0.3821], ["Ga", 0.5, 0.5, 0.3821], ["Ga", 0.6667, 0.8333, 0.3821], ["Ga", 0.5, 0.0, 0.3821], ["Ga", 0.6667, 0.3333, 0.3821], ["Ga", 0.8333, 0.6667, 0.3821], ["Ga", 0.8333, 0.1667, 0.3821], ["N", 0.1667, 0.6667, 0.3682], ["N", 0.3333, 1.0, 0.3682], ["N", 0.1667, 0.1667, 0.3682], ["N", 0.3333, 0.5, 0.3682], ["N", 0.5, 0.8333, 0.3682], ["N", 0.5, 0.3333, 0.3682], ["N", 0.6667, 0.6667, 0.3682], ["N", 0.8333, 1.0, 0.3682], ["N", 0.6667, 0.1667, 0.3682], ["N", 0.8333, 0.5, 0.3682], ["N", 0.0, 0.8333, 0.3682], ["N", 1.0, 0.3333, 0.3682], ["H", 0.3333, 1.0, 0.3462], ["H", 0.1667, 0.1667, 0.3462], ["H", 0.3333, 0.5, 0.3462], ["H", 0.5, 0.8333, 0.3462], ["H", 0.6667, 0.6667, 0.3462], ["H", 0.6667, 0.1667, 0.3462], ["H", 0.8333, 0.5, 0.3462], ["H", 0.0, 0.8333, 0.3462], ["H", 1.0, 0.3333, 0.3462], ["Ga", 0.9972, 0.4936, 0.9968], ["Ga", 0.1917, 0.84, 0.9993], ["Ga", 0.0088, 0.0037, 0.0005], ["Ga", 0.1825, 0.3511, 0.9977], ["Ga", 0.3284, 0.6714, 0.9971], ["Ga", 0.3331, 0.1621, 0.0032], ["Ga", 0.4991, 0.4971, 0.9992], ["Ga", 0.668, 0.8255, 0.0076], ["Ga", 0.4862, 0.9836, 0.9995], ["Ga", 0.671, 0.3408, 0.9991], ["Ga", 0.8392, 0.6729, 0.0001], ["Ga", 0.835, 0.1644, 0.0056], ["N", 0.1578, 0.6585, 0.0136], ["N", 0.3406, 0.0036, 0.0178], ["N", 0.1693, 0.1767, 0.0139], ["N", 0.3436, 0.5075, 0.0144], ["N", 0.5056, 0.8302, 0.015], ["N", 0.5037, 0.3321, 0.0132], ["N", 0.6668, 0.6597, 0.0159], ["N", 0.8353, 0.9971, 0.014], ["N", 0.6636, 0.1636, 0.0085], ["N", 0.8364, 0.5015, 0.013], ["N", 0.0128, 0.8362, 0.0126], ["N", 0.0035, 0.3309, 0.0126], ["Ga", 0.1655, 0.6657, 0.0554], ["Ga", 0.3328, 0.9995, 0.0581], ["Ga", 0.1671, 0.169, 0.056], ["Ga", 0.3349, 0.5013, 0.0559], ["Ga", 0.4982, 0.8317, 0.057], ["Ga", 0.5003, 0.3336, 0.0561], ["Ga", 0.666, 0.6635, 0.0576], ["Ga", 0.8349, 0.9994, 0.0577], ["Ga", 0.6639, 0.166, 0.0562], ["Ga", 0.8352, 0.501, 0.0557], ["Ga", 0.0028, 0.8333, 0.0554], ["Ga", 0.0038, 0.3361, 0.0561], ["N", 0.0, 0.5, 0.07], ["N", 0.1667, 0.8333, 0.07], ["N", 0.0, 0.0, 0.07], ["N", 0.1667, 0.3333, 0.07], ["N", 0.3333, 0.6667, 0.07], ["N", 0.3333, 0.1667, 0.07], ["N", 0.5, 0.5, 0.07], ["N", 0.6667, 0.8333, 0.07], ["N", 0.5, 0.0, 0.07], ["N", 0.6667, 0.3333, 0.07], ["N", 0.8333, 0.6667, 0.07], ["N", 0.8333, 0.1667, 0.07], ["Ga", 0.0, 0.5, 0.1123], ["Ga", 0.1667, 0.8333, 0.1123], ["Ga", 0.0, 0.0, 0.1123], ["Ga", 0.1667, 0.3333, 0.1123], ["Ga", 0.3333, 0.6667, 0.1123], ["Ga", 0.3333, 0.1667, 0.1123], ["Ga", 0.5, 0.5, 0.1123], ["Ga", 0.6667, 0.8333, 0.1123], ["Ga", 0.5, 0.0, 0.1123], ["Ga", 0.6667, 0.3333, 0.1123], ["Ga", 0.8333, 0.6667, 0.1123], ["Ga", 0.8333, 0.1667, 0.1123], ["N", 0.1667, 0.6667, 0.1262], ["N", 0.3333, 1.0, 0.1262], ["N", 0.1667, 0.1667, 0.1262], ["N", 0.3333, 0.5, 0.1262], ["N", 0.5, 0.8333, 0.1262], ["N", 0.5, 0.3333, 0.1262], ["N", 0.6667, 0.6667, 0.1262], ["N", 0.8333, 1.0, 0.1262], ["N", 0.6667, 0.1667, 0.1262], ["N", 0.8333, 0.5, 0.1262], ["N", 0.0, 0.8333, 0.1262], ["N", 1.0, 0.3333, 0.1262], ["Ga", 0.1667, 0.6667, 0.1685], ["Ga", 0.3333, 1.0, 0.1685], ["Ga", 0.1667, 0.1667, 0.1685], ["Ga", 0.3333, 0.5, 0.1685], ["Ga", 0.5, 0.8333, 0.1685], ["Ga", 0.5, 0.3333, 0.1685], ["Ga", 0.6667, 0.6667, 0.1685], ["Ga", 0.8333, 1.0, 0.1685], ["Ga", 0.6667, 0.1667, 0.1685], ["Ga", 0.8333, 0.5, 0.1685], ["Ga", 0.0, 0.8333, 0.1685], ["Ga", 1.0, 0.3333, 0.1685], ["N", 0.0, 0.5, 0.1823], ["N", 0.1667, 0.8333, 0.1823], ["N", 0.0, 0.0, 0.1823], ["N", 0.1667, 0.3333, 0.1823], ["N", 0.3333, 0.6667, 0.1823], ["N", 0.3333, 0.1667, 0.1823], ["N", 0.5, 0.5, 0.1823], ["N", 0.6667, 0.8333, 0.1823], ["N", 0.5, 0.0, 0.1823], ["N", 0.6667, 0.3333, 0.1823], ["N", 0.8333, 0.6667, 0.1823], ["N", 0.8333, 0.1667, 0.1823], ["Ga", 0.0, 0.5, 0.2247], ["Ga", 0.1667, 0.8333, 0.2247], ["Ga", 0.0, 0.0, 0.2247], ["Ga", 0.1667, 0.3333, 0.2247], ["Ga", 0.3333, 0.6667, 0.2247], ["Ga", 0.3333, 0.1667, 0.2247], ["Ga", 0.5, 0.5, 0.2247], ["Ga", 0.6667, 0.8333, 0.2247], ["Ga", 0.5, 0.0, 0.2247], ["Ga", 0.6667, 0.3333, 0.2247], ["Ga", 0.8333, 0.6667, 0.2247], ["Ga", 0.8333, 0.1667, 0.2247], ["N", 0.1667, 0.6667, 0.2385], ["N", 0.3333, 1.0, 0.2385], ["N", 0.1667, 0.1667, 0.2385], ["N", 0.3333, 0.5, 0.2385], ["N", 0.5, 0.8333, 0.2385], ["N", 0.5, 0.3333, 0.2385], ["N", 0.6667, 0.6667, 0.2385], ["N", 0.8333, 1.0, 0.2385], ["N", 0.6667, 0.1667, 0.2385], ["N", 0.8333, 0.5, 0.2385], ["N", 0.0, 0.8333, 0.2385], ["N", 1.0, 0.3333, 0.2385], ["H", 0.3333, 1.0, 0.2605], ["H", 0.1667, 0.1667, 0.2605], ["H", 0.3333, 0.5, 0.2605], ["H", 0.5, 0.8333, 0.2605], ["H", 0.6667, 0.6667, 0.2605], ["H", 0.6667, 0.1667, 0.2605], ["H", 0.8333, 0.5, 0.2605], ["H", 0.0, 0.8333, 0.2605], ["H", 1.0, 0.3333, 0.2605], ["O", 0.5432, 0.0383, 0.8034], ["N", 0.9067, 0.5076, 0.9034], ["Si", 0.7999, 0.2097, 0.8554], ["Si", 0.959, 0.2951, 0.6623], ["O", 0.5008, 0.4852, 0.8023], ["B", 0.2848, 0.9054, 0.6643], ["O", 0.4756, 0.7798, 0.9295], ["Si", 0.8508, 0.4577, 0.7231], ["N", 0.7463, 0.4887, 0.747], ["O", 0.8665, 0.5097, 0.6902], ["B", 0.4772, 0.9798, 0.8285], ["O", 0.666, 0.4097, 0.6465], ["Si", 0.9053, 0.2067, 0.7973], ["O", 0.8994, 0.0111, 0.7269], ["O", 0.5299, 0.4238, 0.8579], ["N", 0.4274, 0.2007, 0.6446], ["N", 0.7877, 0.6954, 0.9622], ["B", 0.8556, 0.0046, 0.7558], ["N", 0.519, 0.9129, 0.8515], ["O", 0.1922, 0.3952, 0.8608], ["N", 0.6388, 0.1643, 0.8699], ["N", 0.4429, 0.3774, 0.7421], ["O", 0.719, 0.4254, 0.9567], ["N", 0.3655, 0.1352, 0.7776], ["Si", 0.8801, 0.8516, 0.9435], ["Si", 0.5234, 0.757, 0.8564], ["B", 0.3754, 0.3925, 0.9401], ["B", 0.7623, 0.3508, 0.8093], ["Si", 0.1644, 0.3195, 0.7024], ["B", 0.121, 0.257, 0.8], ["O", 0.0071, 0.9817, 0.6488], ["Si", 0.668, 0.5443, 0.9454], ["Si", 0.2913, 0.2448, 0.76], ["Si", 0.5282, 0.793, 0.6583], ["N", 0.8107, 0.2564, 0.8197], ["Si", 0.8254, 0.9351, 0.8637], ["N", 0.6169, 0.3186, 0.8131], ["Si", 0.9536, 0.9599, 0.801], ["B", 0.1488, 0.4971, 0.7914], ["Si", 0.3324, 0.0685, 0.9018], ["N", 0.3123, 0.9336, 0.693], ["N", 0.9995, 0.1283, 0.8101], ["N", 0.5831, 0.7059, 0.8268], ["N", 0.8295, 0.1224, 0.7659], ["N", 0.3432, 0.4423, 0.6958], ["Si", 0.0646, 0.9147, 0.8902], ["Si", 0.1744, 0.1085, 0.9478], ["O", 0.7383, 0.6069, 0.8261], ["O", 0.1755, 0.7848, 0.8378], ["N", 0.843, 0.8993, 0.7743], ["B", 0.7198, 0.7183, 0.8281], ["Si", 0.8307, 0.4048, 0.9337], ["N", 0.0365, 0.2179, 0.6418], ["B", 0.5578, 0.8964, 0.7164], ["Si", 0.7614, 0.5418, 0.6719], ["B", 0.3264, 0.6419, 0.785], ["N", 0.1012, 0.1487, 0.6895], ["O", 0.716, 0.2542, 0.9199], ["O", 0.378, 0.962, 0.9182], ["O", 0.2274, 0.5205, 0.9687], ["B", 0.5184, 0.3442, 0.6474], ["O", 0.8396, 0.8573, 0.8323], ["B", 0.0512, 0.1171, 0.6608], ["Si", 0.4941, 0.5213, 0.6784], ["N", 0.4988, 0.4746, 0.9574], ["B", 0.3472, 0.4039, 0.726], ["O", 0.8126, 0.159, 0.6726], ["N", 0.493, 0.2307, 0.9006], ["N", 0.9715, 0.4439, 0.9551], ["O", 0.2859, 0.0877, 0.9671], ["Si", 0.048, 0.0205, 0.7175], ["B", 0.2532, 0.9168, 0.8482], ["Si", 0.5218, 0.1691, 0.7902], ["O", 0.8573, 0.4743, 0.7957], ["O", 0.1692, 0.6839, 0.7191], ["N", 0.8588, 0.6907, 0.6521], ["O", 0.6529, 0.9005, 0.6371], ["N", 0.071, 0.5623, 0.8599], ["N", 0.1866, 0.0662, 0.9142], ["Si", 0.875, 0.6442, 0.8979], ["N", 0.0665, 0.3516, 0.7936], ["B", 0.6204, 0.2176, 0.8977], ["B", 0.5334, 0.7005, 0.7512], ["N", 0.1618, 0.0811, 0.746], ["Si", 0.0134, 0.836, 0.665], ["Si", 0.139, 0.5254, 0.9406], ["N", 0.3879, 0.4125, 0.9078], ["B", 0.4753, 0.1131, 0.6568], ["O", 0.2468, 0.2771, 0.7922], ["N", 0.2266, 0.967, 0.8737], ["O", 0.1979, 0.8666, 0.752], ["Si", 0.204, 0.993, 0.7708], ["Si", 0.6576, 0.0781, 0.6873], ["B", 0.5868, 0.0145, 0.8745], ["O", 0.4692, 0.4398, 0.6454], ["O", 0.9725, 0.9862, 0.8782], ["N", 0.4606, 0.6618, 0.7786], ["N", 0.632, 0.0421, 0.7235], ["N", 0.2101, 0.332, 0.7376], ["N", 0.6676, 0.8071, 0.8796], ["O", 0.0917, 0.9408, 0.7984], ["N", 0.3488, 0.8463, 0.973], ["O", 0.9354, 0.4008, 0.6423], ["Si", 0.3536, 0.8257, 0.9365], ["Si", 0.2166, 0.5481, 0.8482], ["O", 0.2015, 0.6873, 0.9299], ["Si", 0.7304, 0.1679, 0.7462], ["N", 0.259, 0.5801, 0.813], ["O", 0.2454, 0.2895, 0.9529], ["O", 0.3712, 0.0052, 0.8334], ["N", 0.0421, 0.8693, 0.702], ["B", 0.0673, 0.6916, 0.8556], ["N", 0.6845, 0.5398, 0.908], ["O", 0.5076, 0.7848, 0.734], ["O", 0.6253, 0.9933, 0.9013], ["O", 0.6169, 0.6495, 0.7422], ["O", 0.5709, 0.6804, 0.6691], ["N", 0.3676, 0.6318, 0.8708], ["O", 0.7529, 0.8857, 0.9346], ["O", 0.9185, 0.3244, 0.8762], ["N", 0.9497, 0.7998, 0.917], ["O", 0.4191, 0.9766, 0.6452], ["O", 0.3739, 0.7018, 0.6443], ["B", 0.9686, 0.4648, 0.8802], ["O", 0.588, 0.1668, 0.6742], ["O", 0.0614, 0.3727, 0.6897], ["O", 0.8119, 0.2967, 0.7228], ["Si", 0.5266, 0.4013, 0.8927], ["O", 0.8153, 0.0709, 0.8556], ["N", 0.9766, 0.7329, 0.8688], ["N", 0.9744, 0.5416, 0.7485], ["B", 0.1235, 0.6119, 0.745], ["B", 0.8592, 0.5123, 0.7675], ["Si", 0.5917, 0.4491, 0.8252], ["Si", 0.6108, 0.5016, 0.7342], ["Si", 0.185, 0.8408, 0.7164], ["O", 0.6442, 0.2198, 0.7657], ["N", 0.6246, 0.5058, 0.6953], ["O", 0.1707, 0.4519, 0.9137], ["N", 0.0049, 0.0043, 0.9599], ["B", 0.508, 0.6117, 0.8028], ["N", 0.202, 0.5979, 0.7677], ["Si", 0.6277, 0.8565, 0.9129], ["N", 0.1557, 0.8444, 0.648], ["N", 0.5545, 0.8995, 0.6856], ["Si", 0.2887, 0.4689, 0.8899]]}, "structure_after_r2scan": {"lattice_angstrom": [[9.567, 5.524, 0.0], [-9.567, 5.524, 0.0], [0.0, 0.0, 46.244]], "sites_fractional": [["Ga", 0.9927, 0.4905, 0.6065], ["Ga", 0.1637, 0.8322, 0.6084], ["Ga", 0.0009, 0.9968, 0.6059], ["Ga", 0.1503, 0.318, 0.6076], ["Ga", 0.329, 0.6661, 0.6063], ["Ga", 0.3409, 0.1633, 0.6072], ["Ga", 0.494, 0.498, 0.6042], ["Ga", 0.662, 0.8382, 0.6028], ["Ga", 0.4946, 0.9872, 0.6073], ["Ga", 0.6725, 0.3393, 0.6061], ["Ga", 0.8349, 0.6718, 0.6102], ["Ga", 0.8452, 0.1665, 0.6067], ["N", 0.159, 0.6614, 0.5942], ["N", 0.332, 0.996, 0.5921], ["N", 0.1716, 0.1631, 0.594], ["N", 0.3224, 0.4918, 0.5946], ["N", 0.4899, 0.8271, 0.5891], ["N", 0.5038, 0.3357, 0.5915], ["N", 0.6644, 0.6672, 0.5944], ["N", 0.8379, 1.0, 0.5918], ["N", 0.6686, 0.1649, 0.5966], ["N", 0.8339, 0.5058, 0.5933], ["N", 0.997, 0.831, 0.5928], ["N", 0.999, 0.3323, 0.59], ["Ga", 0.1655, 0.6664, 0.5515], ["Ga", 0.3326, 0.9992, 0.5507], ["Ga", 0.168, 0.1665, 0.5511], ["Ga", 0.3306, 0.4989, 0.5511], ["Ga", 0.498, 0.8331, 0.5488], ["Ga", 0.5002, 0.3329, 0.55], ["Ga", 0.6676, 0.6666, 0.551], ["Ga", 0.8349, 0.0009, 0.5499], ["Ga", 0.6665, 0.1659, 0.5517], ["Ga", 0.834, 0.5017, 0.551], ["Ga", 0.9998, 0.8326, 0.551], ["Ga", 0.0003, 0.3338, 0.5493], ["N", 0.0, 0.5, 0.5367], ["N", 0.1667, 0.8333, 0.5367], ["N", 0.0, 0.0, 0.5367], ["N", 0.1667, 0.3333, 0.5367], ["N", 0.3333, 0.6667, 0.5367], ["N", 0.3333, 0.1667, 0.5367], ["N", 0.5, 0.5, 0.5367], ["N", 0.6667, 0.8333, 0.5367], ["N", 0.5, 0.0, 0.5367], ["N", 0.6667, 0.3333, 0.5367], ["N", 0.8333, 0.6667, 0.5367], ["N", 0.8333, 0.1667, 0.5367], ["Ga", 0.0, 0.5, 0.4944], ["Ga", 0.1667, 0.8333, 0.4944], ["Ga", 0.0, 0.0, 0.4944], ["Ga", 0.1667, 0.3333, 0.4944], ["Ga", 0.3333, 0.6667, 0.4944], ["Ga", 0.3333, 0.1667, 0.4944], ["Ga", 0.5, 0.5, 0.4944], ["Ga", 0.6667, 0.8333, 0.4944], ["Ga", 0.5, 0.0, 0.4944], ["Ga", 0.6667, 0.3333, 0.4944], ["Ga", 0.8333, 0.6667, 0.4944], ["Ga", 0.8333, 0.1667, 0.4944], ["N", 0.1667, 0.6667, 0.4806], ["N", 0.3333, 1.0, 0.4806], ["N", 0.1667, 0.1667, 0.4806], ["N", 0.3333, 0.5, 0.4806], ["N", 0.5, 0.8333, 0.4806], ["N", 0.5, 0.3333, 0.4806], ["N", 0.6667, 0.6667, 0.4806], ["N", 0.8333, 1.0, 0.4806], ["N", 0.6667, 0.1667, 0.4806], ["N", 0.8333, 0.5, 0.4806], ["N", 0.0, 0.8333, 0.4806], ["N", 1.0, 0.3333, 0.4806], ["Ga", 0.1667, 0.6667, 0.4382], ["Ga", 0.3333, 1.0, 0.4382], ["Ga", 0.1667, 0.1667, 0.4382], ["Ga", 0.3333, 0.5, 0.4382], ["Ga", 0.5, 0.8333, 0.4382], ["Ga", 0.5, 0.3333, 0.4382], ["Ga", 0.6667, 0.6667, 0.4382], ["Ga", 0.8333, 1.0, 0.4382], ["Ga", 0.6667, 0.1667, 0.4382], ["Ga", 0.8333, 0.5, 0.4382], ["Ga", 0.0, 0.8333, 0.4382], ["Ga", 1.0, 0.3333, 0.4382], ["N", 0.0, 0.5, 0.4244], ["N", 0.1667, 0.8333, 0.4244], ["N", 0.0, 0.0, 0.4244], ["N", 0.1667, 0.3333, 0.4244], ["N", 0.3333, 0.6667, 0.4244], ["N", 0.3333, 0.1667, 0.4244], ["N", 0.5, 0.5, 0.4244], ["N", 0.6667, 0.8333, 0.4244], ["N", 0.5, 0.0, 0.4244], ["N", 0.6667, 0.3333, 0.4244], ["N", 0.8333, 0.6667, 0.4244], ["N", 0.8333, 0.1667, 0.4244], ["Ga", 0.0, 0.5, 0.3821], ["Ga", 0.1667, 0.8333, 0.3821], ["Ga", 0.0, 0.0, 0.3821], ["Ga", 0.1667, 0.3333, 0.3821], ["Ga", 0.3333, 0.6667, 0.3821], ["Ga", 0.3333, 0.1667, 0.3821], ["Ga", 0.5, 0.5, 0.3821], ["Ga", 0.6667, 0.8333, 0.3821], ["Ga", 0.5, 0.0, 0.3821], ["Ga", 0.6667, 0.3333, 0.3821], ["Ga", 0.8333, 0.6667, 0.3821], ["Ga", 0.8333, 0.1667, 0.3821], ["N", 0.1667, 0.6667, 0.3682], ["N", 0.3333, 1.0, 0.3682], ["N", 0.1667, 0.1667, 0.3682], ["N", 0.3333, 0.5, 0.3682], ["N", 0.5, 0.8333, 0.3682], ["N", 0.5, 0.3333, 0.3682], ["N", 0.6667, 0.6667, 0.3682], ["N", 0.8333, 1.0, 0.3682], ["N", 0.6667, 0.1667, 0.3682], ["N", 0.8333, 0.5, 0.3682], ["N", 0.0, 0.8333, 0.3682], ["N", 1.0, 0.3333, 0.3682], ["H", 0.3333, 1.0, 0.3462], ["H", 0.1667, 0.1667, 0.3462], ["H", 0.3333, 0.5, 0.3462], ["H", 0.5, 0.8333, 0.3462], ["H", 0.6667, 0.6667, 0.3462], ["H", 0.6667, 0.1667, 0.3462], ["H", 0.8333, 0.5, 0.3462], ["H", 0.0, 0.8333, 0.3462], ["H", 1.0, 0.3333, 0.3462], ["Ga", 0.9973, 0.4969, 0.9967], ["Ga", 0.1909, 0.843, 0.999], ["Ga", 0.0086, 0.0075, 0.0008], ["Ga", 0.1825, 0.3524, 0.9965], ["Ga", 0.3267, 0.6752, 0.9966], ["Ga", 0.3318, 0.1642, 0.0033], ["Ga", 0.4968, 0.499, 0.9996], ["Ga", 0.669, 0.8234, 0.0046], ["Ga", 0.4853, 0.9859, 0.9991], ["Ga", 0.671, 0.346, 0.9989], ["Ga", 0.8372, 0.6763, 0.9999], ["Ga", 0.8352, 0.1657, 0.0046], ["N", 0.1579, 0.6621, 0.0139], ["N", 0.34, 0.0061, 0.0179], ["N", 0.1691, 0.1789, 0.0145], ["N", 0.3405, 0.5085, 0.0144], ["N", 0.5073, 0.8313, 0.0141], ["N", 0.5028, 0.3338, 0.0133], ["N", 0.6649, 0.6587, 0.0165], ["N", 0.833, 0.9974, 0.0141], ["N", 0.6642, 0.1672, 0.0087], ["N", 0.8368, 0.5054, 0.0131], ["N", 0.0118, 0.8387, 0.0125], ["N", 0.0035, 0.3328, 0.0122], ["Ga", 0.1655, 0.6661, 0.0554], ["Ga", 0.3329, 0.9998, 0.0579], ["Ga", 0.167, 0.1695, 0.056], ["Ga", 0.3342, 0.5012, 0.0556], ["Ga", 0.4991, 0.8315, 0.0562], ["Ga", 0.5002, 0.3339, 0.0559], ["Ga", 0.6656, 0.6641, 0.0575], ["Ga", 0.8337, 0.9988, 0.0572], ["Ga", 0.6638, 0.1662, 0.0557], ["Ga", 0.8353, 0.5018, 0.0555], ["Ga", 0.0029, 0.8335, 0.0552], ["Ga", 0.0039, 0.336, 0.0556], ["N", 0.0, 0.5, 0.07], ["N", 0.1667, 0.8333, 0.07], ["N", 0.0, 0.0, 0.07], ["N", 0.1667, 0.3333, 0.07], ["N", 0.3333, 0.6667, 0.07], ["N", 0.3333, 0.1667, 0.07], ["N", 0.5, 0.5, 0.07], ["N", 0.6667, 0.8333, 0.07], ["N", 0.5, 0.0, 0.07], ["N", 0.6667, 0.3333, 0.07], ["N", 0.8333, 0.6667, 0.07], ["N", 0.8333, 0.1667, 0.07], ["Ga", 0.0, 0.5, 0.1123], ["Ga", 0.1667, 0.8333, 0.1123], ["Ga", 0.0, 0.0, 0.1123], ["Ga", 0.1667, 0.3333, 0.1123], ["Ga", 0.3333, 0.6667, 0.1123], ["Ga", 0.3333, 0.1667, 0.1123], ["Ga", 0.5, 0.5, 0.1123], ["Ga", 0.6667, 0.8333, 0.1123], ["Ga", 0.5, 0.0, 0.1123], ["Ga", 0.6667, 0.3333, 0.1123], ["Ga", 0.8333, 0.6667, 0.1123], ["Ga", 0.8333, 0.1667, 0.1123], ["N", 0.1667, 0.6667, 0.1262], ["N", 0.3333, 1.0, 0.1262], ["N", 0.1667, 0.1667, 0.1262], ["N", 0.3333, 0.5, 0.1262], ["N", 0.5, 0.8333, 0.1262], ["N", 0.5, 0.3333, 0.1262], ["N", 0.6667, 0.6667, 0.1262], ["N", 0.8333, 1.0, 0.1262], ["N", 0.6667, 0.1667, 0.1262], ["N", 0.8333, 0.5, 0.1262], ["N", 0.0, 0.8333, 0.1262], ["N", 1.0, 0.3333, 0.1262], ["Ga", 0.1667, 0.6667, 0.1685], ["Ga", 0.3333, 1.0, 0.1685], ["Ga", 0.1667, 0.1667, 0.1685], ["Ga", 0.3333, 0.5, 0.1685], ["Ga", 0.5, 0.8333, 0.1685], ["Ga", 0.5, 0.3333, 0.1685], ["Ga", 0.6667, 0.6667, 0.1685], ["Ga", 0.8333, 1.0, 0.1685], ["Ga", 0.6667, 0.1667, 0.1685], ["Ga", 0.8333, 0.5, 0.1685], ["Ga", 0.0, 0.8333, 0.1685], ["Ga", 1.0, 0.3333, 0.1685], ["N", 0.0, 0.5, 0.1823], ["N", 0.1667, 0.8333, 0.1823], ["N", 0.0, 0.0, 0.1823], ["N", 0.1667, 0.3333, 0.1823], ["N", 0.3333, 0.6667, 0.1823], ["N", 0.3333, 0.1667, 0.1823], ["N", 0.5, 0.5, 0.1823], ["N", 0.6667, 0.8333, 0.1823], ["N", 0.5, 0.0, 0.1823], ["N", 0.6667, 0.3333, 0.1823], ["N", 0.8333, 0.6667, 0.1823], ["N", 0.8333, 0.1667, 0.1823], ["Ga", 0.0, 0.5, 0.2247], ["Ga", 0.1667, 0.8333, 0.2247], ["Ga", 0.0, 0.0, 0.2247], ["Ga", 0.1667, 0.3333, 0.2247], ["Ga", 0.3333, 0.6667, 0.2247], ["Ga", 0.3333, 0.1667, 0.2247], ["Ga", 0.5, 0.5, 0.2247], ["Ga", 0.6667, 0.8333, 0.2247], ["Ga", 0.5, 0.0, 0.2247], ["Ga", 0.6667, 0.3333, 0.2247], ["Ga", 0.8333, 0.6667, 0.2247], ["Ga", 0.8333, 0.1667, 0.2247], ["N", 0.1667, 0.6667, 0.2385], ["N", 0.3333, 1.0, 0.2385], ["N", 0.1667, 0.1667, 0.2385], ["N", 0.3333, 0.5, 0.2385], ["N", 0.5, 0.8333, 0.2385], ["N", 0.5, 0.3333, 0.2385], ["N", 0.6667, 0.6667, 0.2385], ["N", 0.8333, 1.0, 0.2385], ["N", 0.6667, 0.1667, 0.2385], ["N", 0.8333, 0.5, 0.2385], ["N", 0.0, 0.8333, 0.2385], ["N", 1.0, 0.3333, 0.2385], ["H", 0.3333, 1.0, 0.2605], ["H", 0.1667, 0.1667, 0.2605], ["H", 0.3333, 0.5, 0.2605], ["H", 0.5, 0.8333, 0.2605], ["H", 0.6667, 0.6667, 0.2605], ["H", 0.6667, 0.1667, 0.2605], ["H", 0.8333, 0.5, 0.2605], ["H", 0.0, 0.8333, 0.2605], ["H", 1.0, 0.3333, 0.2605], ["O", 0.5355, 0.0488, 0.8034], ["N", 0.9025, 0.522, 0.9039], ["Si", 0.7942, 0.2232, 0.8556], ["Si", 0.9488, 0.2975, 0.6625], ["O", 0.4937, 0.4965, 0.8032], ["B", 0.2802, 0.909, 0.6651], ["O", 0.471, 0.7912, 0.9296], ["Si", 0.843, 0.4626, 0.7229], ["N", 0.7419, 0.4998, 0.7462], ["O", 0.8605, 0.5166, 0.6899], ["B", 0.4719, 0.9938, 0.8289], ["O", 0.6619, 0.416, 0.6469], ["Si", 0.9031, 0.2231, 0.7976], ["O", 0.896, 0.0248, 0.7267], ["O", 0.5257, 0.4356, 0.8586], ["N", 0.4247, 0.2032, 0.6454], ["N", 0.776, 0.7137, 0.9637], ["B", 0.8518, 0.0198, 0.7557], ["N", 0.5133, 0.9277, 0.8522], ["O", 0.1863, 0.4077, 0.8611], ["N", 0.6344, 0.179, 0.8709], ["N", 0.4375, 0.3882, 0.7411], ["O", 0.7217, 0.4469, 0.9575], ["N", 0.3598, 0.1481, 0.7777], ["Si", 0.8734, 0.8675, 0.9437], ["Si", 0.5181, 0.7716, 0.8567], ["B", 0.3703, 0.4043, 0.9406], ["B", 0.7575, 0.3643, 0.8094], ["Si", 0.1595, 0.3312, 0.7018], ["B", 0.1176, 0.2722, 0.8], ["O", 0.0017, 0.9864, 0.6487], ["Si", 0.6629, 0.5589, 0.9456], ["Si", 0.2868, 0.258, 0.7597], ["Si", 0.5182, 0.8016, 0.6578], ["N", 0.8051, 0.2697, 0.82], ["Si", 0.8209, 0.9491, 0.8636], ["N", 0.612, 0.3315, 0.8132], ["Si", 0.9491, 0.9751, 0.8004], ["B", 0.1449, 0.5131, 0.7919], ["Si", 0.326, 0.0802, 0.9021], ["N", 0.3103, 0.9403, 0.6933], ["N", 0.9958, 0.1422, 0.8102], ["N", 0.5772, 0.7182, 0.8276], ["N", 0.8276, 0.1381, 0.766], ["N", 0.3378, 0.4544, 0.6947], ["Si", 0.0577, 0.9255, 0.8903], ["Si", 0.1696, 0.119, 0.9482], ["O", 0.7329, 0.6195, 0.8266], ["O", 0.1686, 0.7998, 0.838], ["N", 0.8366, 0.9136, 0.7742], ["B", 0.7139, 0.731, 0.8287], ["Si", 0.8275, 0.4184, 0.9337], ["N", 0.0238, 0.2189, 0.641], ["B", 0.5507, 0.8975, 0.7171], ["Si", 0.7564, 0.5504, 0.672], ["B", 0.3225, 0.657, 0.7855], ["N", 0.096, 0.1589, 0.6888], ["O", 0.7094, 0.2675, 0.9214], ["O", 0.37, 0.9725, 0.9189], ["O", 0.2246, 0.531, 0.9685], ["B", 0.5138, 0.3466, 0.6484], ["O", 0.8334, 0.8702, 0.8326], ["B", 0.0434, 0.1221, 0.6606], ["Si", 0.4884, 0.5308, 0.6772], ["N", 0.4938, 0.4835, 0.958], ["B", 0.3422, 0.415, 0.7251], ["O", 0.8064, 0.1596, 0.673], ["N", 0.4875, 0.2432, 0.9019], ["N", 0.9675, 0.4535, 0.9554], ["O", 0.2807, 0.096, 0.9671], ["Si", 0.0433, 0.0318, 0.7175], ["B", 0.2474, 0.9316, 0.8484], ["Si", 0.5157, 0.1811, 0.7905], ["O", 0.8519, 0.4863, 0.7954], ["O", 0.1615, 0.6936, 0.7191], ["N", 0.8563, 0.6977, 0.6518], ["O", 0.6354, 0.9149, 0.6354], ["N", 0.0671, 0.5774, 0.8606], ["N", 0.1806, 0.0781, 0.9147], ["Si", 0.869, 0.6575, 0.8984], ["N", 0.0641, 0.3675, 0.7946], ["B", 0.6153, 0.2309, 0.8985], ["B", 0.5249, 0.7068, 0.7519], ["N", 0.1586, 0.0937, 0.7454], ["Si", 0.0099, 0.8431, 0.6654], ["Si", 0.1348, 0.5358, 0.9406], ["N", 0.3814, 0.4239, 0.9086], ["B", 0.4704, 0.1149, 0.6583], ["O", 0.2423, 0.2913, 0.7917], ["N", 0.2206, 0.9801, 0.8741], ["O", 0.1935, 0.8793, 0.752], ["Si", 0.1996, 0.0065, 0.7706], ["Si", 0.6534, 0.0818, 0.6889], ["B", 0.5802, 0.0289, 0.875], ["O", 0.4613, 0.4389, 0.6452], ["O", 0.9658, 0.9979, 0.879], ["N", 0.4557, 0.6739, 0.7794], ["N", 0.6256, 0.0431, 0.7248], ["N", 0.2049, 0.3444, 0.7369], ["N", 0.6631, 0.8224, 0.88], ["O", 0.0853, 0.9531, 0.7979], ["N", 0.345, 0.8525, 0.973], ["O", 0.9193, 0.3956, 0.6412], ["Si", 0.3482, 0.8358, 0.9362], ["Si", 0.2113, 0.5616, 0.8486], ["O", 0.1951, 0.6976, 0.9304], ["Si", 0.7215, 0.1754, 0.7466], ["N", 0.2541, 0.597, 0.8137], ["O", 0.2403, 0.3007, 0.9546], ["O", 0.3663, 0.0197, 0.8339], ["N", 0.038, 0.8799, 0.702], ["B", 0.0625, 0.7059, 0.8558], ["N", 0.6794, 0.5539, 0.9086], ["O", 0.492, 0.7823, 0.7335], ["O", 0.6178, 0.0074, 0.9022], ["O", 0.6132, 0.6602, 0.7432], ["O", 0.5621, 0.6835, 0.6631], ["N", 0.3627, 0.6447, 0.8716], ["O", 0.7472, 0.9037, 0.9355], ["O", 0.9121, 0.3388, 0.8766], ["N", 0.9422, 0.8122, 0.9179], ["O", 0.4166, 0.9803, 0.646], ["O", 0.3622, 0.7129, 0.6442], ["B", 0.9634, 0.4788, 0.8803], ["O", 0.5835, 0.1699, 0.6756], ["O", 0.0555, 0.3822, 0.6886], ["O", 0.7952, 0.2988, 0.7214], ["Si", 0.5205, 0.4126, 0.8933], ["O", 0.8122, 0.0859, 0.8562], ["N", 0.9724, 0.7468, 0.8698], ["N", 0.968, 0.5417, 0.748], ["B", 0.1175, 0.6191, 0.7448], ["B", 0.854, 0.52, 0.7669], ["Si", 0.5868, 0.4617, 0.8255], ["Si", 0.6058, 0.5136, 0.7343], ["Si", 0.181, 0.8512, 0.7168], ["O", 0.6365, 0.2295, 0.7656], ["N", 0.6193, 0.5198, 0.6947], ["O", 0.1651, 0.4616, 0.914], ["N", 0.0003, 0.0179, 0.9606], ["B", 0.5011, 0.6232, 0.8037], ["N", 0.1977, 0.6131, 0.7681], ["Si", 0.6231, 0.8718, 0.9128], ["N", 0.152, 0.8501, 0.6485], ["N", 0.5562, 0.903, 0.6861], ["Si", 0.2834, 0.481, 0.8899]]}, "definitions": "The barrier for holes is the channel's valence edge less the insulator's, and that for electrons is the insulator's conduction edge less the channel's. By our own rule, the glass's valence edge passes over one filled level for every 20 anions, which in oxides usually puts it 0.2 to 0.7 eV under the highest, and with nitrogen can put it further. Its conduction edge passes over up to as many empty levels that are spread over fewer than ten atoms.", "notes_on_the_results": {"why_null": "Most of this design's stacks have no gap, so charge can cross their interfaces and pin the line-up. The mean barriers are left null, as are those of each stack with no gap."}, "run_times": ["r²SCAN and HSE06 on the channel's crystal (4 atoms): 11 s on 16 vCPUs (Intel Xeon).", "melt, quench and vibrations of the glass with PET-MAD, 6 runs (134 atoms): 2,565 to 3,136 s each on 4 vCPUs (AMD EPYC).", "r²SCAN relaxation of the glass in the DFT code, 6 runs (134 atoms): 119 to 272 s each on 16 vCPUs (AMD EPYC).", "levels of the glass in the DFT code, once with HSE06 and twice with dielectric-dependent PBE0, 6 runs (134 atoms): 158 to 208 s each on 16 vCPUs (AMD EPYC).", "melt and quench of the insulator on the channel with PET-MAD, 10 runs (314 atoms): 810 to 2,029 s each on 16 vCPUs (AMD EPYC, Intel Xeon).", "r²SCAN relaxation of the stack in the DFT code, 10 runs (404 atoms): 629 to 1,217 s each on 16 vCPUs (Intel Xeon)."]}